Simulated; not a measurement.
{"formula": "Ba2LaInSe5", "space_group": "Cmc2_1", "property": "dielectric response", "method": {"name": "r²SCAN perturbation theory for the field, and r²SCAN+rVV10 finite displacements for the vibrations, at 0 K", "program": "dft", "known_error": "In our tests against measurements, in r²SCAN, electronic permittivities of main-group and closed-shell compounds were typically 4% too high (65 crystals), and static ones under 20 were 4% off (85, mostly measured at room temperature)."}, "notes": ["In our tests on crystals that have gaps under 1.5 eV and no Pb or Bi, the electronic permittivity was up to 40% off.", "The indices and the reflectance, at normal incidence, hold well below the gap and above the vibrations, and the polarisability is by Clausius and Mossotti's relation. A single permittivity is a mean over directions, and the single index and the reflectance follow from the mean electronic permittivity. The principal indices are listed lowest first, and the birefringence is their spread.", "Tensors have x along a and y in the plane of a and b, and a Born tensor is that of the atom at its site's listed position, with a row for each direction of the field. An element's sites are numbered in the structure's order.", "The listed frequencies are harmonic, at Γ and transverse, with each degenerate set given once. Stability away from Γ wasn't calculated.", "The static permittivity is for a cell that keeps its shape, so it leaves out any part from a piezoelectric strain.", "The remaining notes are on the crystal's structure and ground state.", "The gap in r²SCAN+rVV10 is typically 20 to 30% too narrow, by our tests."], "caution": "Some of these results are doubtful; see the notes after them.", "structure": {"cell": {"a": 4.371, "b": 19.093, "c": 13.319}, "sites": [["Ba", "4a", 0, 0.1147, 0], ["Ba", "4a", 0, 0.1285, 0.3655], ["La", "4a", 0, 0.2103, 0.6643], ["In", "4a", 0, 0.4501, 0.2454], ["Se", "4a", 0, 0.0451, 0.6343], ["Se", "4a", 0, 0.291, 0.015], ["Se", "4a", 0, 0.3175, 0.3191], ["Se", "4a", 0, 0.3615, 0.6805], ["Se", "4a", 0, 0.4945, 0.9179]], "relaxed_in": "r²SCAN+rVV10", "starting_structure": "a calculated one from the Alexandria database"}, "values": {"static_permittivity": 13.4, "electronic_permittivity": 6.16, "ionic_permittivity": 7.27, "refractive_index": 2.48, "principal_refractive_indices": [2.44, 2.469, 2.537], "birefringence": 0.097, "reflectance_below_the_gap": 0.181, "electronic_polarisability_Å3_per_formula_unit": 42.0, "static_permittivity_tensor": [[13.5, 0, 0], [0, 14.0, 0], [0, 0, 12.8]], "electronic_permittivity_tensor": [[6.44, 0, 0], [0, 5.95, 0], [0, 0, 6.1]], "born_charges_e": [{"site": "Ba1", "mean": 2.65, "tensor": [[2.52, 0, 0], [0, 2.58, 0.26], [0, 0.19, 2.85]]}, {"site": "Ba2", "mean": 2.74, "tensor": [[2.78, 0, 0], [0, 2.69, -0.28], [0, 0.09, 2.77]]}, {"site": "La", "mean": 3.7, "tensor": [[4.42, 0, 0], [0, 3.71, -0.35], [0, -0.3, 2.97]]}, {"site": "In", "mean": 2.82, "tensor": [[3.07, 0, 0], [0, 2.93, 0.05], [0, 0.16, 2.46]]}, {"site": "Se1", "mean": -2.13, "tensor": [[-2.73, 0, 0], [0, -2.14, -0.07], [0, 0.08, -1.5]]}, {"site": "Se2", "mean": -2.64, "tensor": [[-3.35, 0, 0], [0, -1.87, 0.03], [0, 0.03, -2.72]]}, {"site": "Se3", "mean": -2.43, "tensor": [[-2.56, 0, 0], [0, -2.47, -0.17], [0, -0.13, -2.25]]}, {"site": "Se4", "mean": -2.58, "tensor": [[-2.22, 0, 0], [0, -3.09, -0.06], [0, -0.14, -2.45]]}, {"site": "Se5", "mean": -2.13, "tensor": [[-1.93, 0, 0], [0, -2.33, 0.04], [0, 0.09, -2.14]]}], "infrared_active_frequencies_cm-1": [34, 41, 42, 56, 56, 58, 59, 65, 69, 70, 74, 77, 78, 87, 89, 101, 101, 102, 108, 108, 118, 121, 122, 122, 127, 128, 135, 137, 141, 151, 154, 157, 161, 163, 166, 169, 170, 177, 187, 191, 233, 244], "permittivity_that_each_adds": [0.39, 0.0, 0.07, 0.19, 0.04, 0.0, 0.01, 0.0, 0.11, 0.17, 0.25, 0.0, 0.35, 0.0, 0.05, 0.24, 0.02, 0.02, 0.07, 0.0, 0.24, 0.11, 0.75, 0.03, 0.6, 0.71, 0.59, 0.15, 1.1, 0.11, 0.0, 0.16, 0.0, 0.01, 0.08, 0.02, 0.12, 0.12, 0.23, 0.02, 0.11, 0.01], "other_optical_frequencies_cm-1": [46, 55, 60, 69, 110, 112, 122, 142, 187], "highest_polar_longitudinal_frequency_cm-1": 244}, "ground_state": {"method": "r²SCAN+rVV10", "program": "dft", "energy_above_hull_meV_per_atom": 3, "magnetic_order": "none"}, "notes_on_the_results": {"notes": ["The least direct gap is only 1.46 eV in r²SCAN+rVV10, whose gaps are usually too narrow, so the electronic permittivity and the figures that grow with it may be too large. In our tests r²SCAN's ε∞ was 7% above measurement in GaAs, but 29% in Cu₂O, whose band edge has d states.", "Of the 7.27 that the ions add to the mean permittivity, 1.10 comes from the vibration at 141 cm⁻¹ (kinetic energy 72% Se and 25% La), 0.75 from that at 122 cm⁻¹ (83% Se) and 0.71 from that at 128 cm⁻¹ (74% Se and 15% Ba). The lowest vibration that adds 0.1 or more is at 34 cm⁻¹ (48% Se, 19% La, 19% Ba and 13% In), and adds 0.39. The polar vibrations' mean frequency, weighted by what each adds and taken over inverse squares, is 88 cm⁻¹.", "The lowest optical vibration's kinetic energy is 48% Se, 19% La, 19% Ba and 13% In, and the highest one's 51% Se and 48% In."]}, "run_times": {"this_property": ["r²SCAN+rVV10 finite-difference Γ-point phonons with their ground state (18 atoms, 81 k-points): 16 min on 16 vCPUs (Intel Xeon).", "r²SCAN DFPT permittivity and Born charges with their ground state (18 atoms, 81 k-points, further k-points of its own for the field's response): 3.5 min on 16 vCPUs (Intel Xeon).", "Together these used 5.3 vCPU-hours."]}}